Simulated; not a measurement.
{"formula": "Ca2Ni2Ge3", "space_group": "Cmcm", "property": "orbital make-up of the electronic states", "method": {"name": "r²SCAN, with Löwdin's projections of the states", "program": "our DFT code", "known_error": "In our tests on 61 crystals, our DFT code and VASP agreed within 0.05 eV on a centre and 1 point on a share nine times in ten, but another choice of orbitals often changes a share by 10 to 60% of itself, and typically moves a centre by 0.1 eV, or by 0.3 for an early metal's d and 0.7 for a metal's p."}, "notes": ["Our DFT code projects the states on free atoms' orbitals, made orthogonal by Löwdin's method, and our own script averages over energy, so counts and shares are approximate.", "A shell's centre is the mean energy of the middle 80% of its filled states, over all its element's atoms, and its marks are the means around their 10% and 90% points. Its count includes its share of the bonds, so a formally empty shell has one too.", "Energies are from the Fermi level, and states are counted down to −12 eV, or −17 for Ge 4s and Ge 4p. A shell may have gaps between its marks, so its centre is a mean and needn't be a level. Weight in a distant band can pull a mark far out, and the centre too.", "Densities of states are of both spins, and are converged to about 5%, except beside narrow peaks and in dips. Those at the Fermi level are averaged over about 0.1 eV, so beside a steep edge they take in its tail.", "The rest of the states lies in shells that aren't named, such as most elements' outer s, or in no orbital, as between the atoms. Most metals' empty p shells aren't projected on, so their neighbours' counts and shares take in part of that weight.", "The empty d shell of Ca is projected on for the shares, and not for the counts.", "The d shell of Ca is wide enough to take in part of the neighbours' states, so its weight at the Fermi level can be too high."], "values": {"filled_shells": {"Ni 3d": {"electrons_per_atom": 8.9, "centre_eV": -1.62, "lower_mark_eV": -2.9, "upper_mark_eV": -0.7}, "Ge 4s": {"electrons_per_atom": 1.5, "centre_eV": -8.69, "lower_mark_eV": -10.9, "upper_mark_eV": -4.1}, "Ge 4p": {"electrons_per_atom": 3.4, "centre_eV": -2.79, "lower_mark_eV": -5.9, "upper_mark_eV": -0.6}}, "states_at_the_fermi_level_per_eV_per_atom": 0.44, "mean_states_per_eV_per_atom_in_ranges_from_the_fermi_level": {"−1.5 to 0 eV": 1.11, "−0.3 to 0 eV": 0.55, "0 to 0.3 eV": 0.32, "0 to 1.5 eV": 0.35}, "shares_at_the_fermi_level_percent": {"Ni 3d": 40, "Ge 4p": 35, "Ca 3d": 18, "Ge 4s": 2, "the rest": 5}, "states_at_the_fermi_level_per_eV_per_atom_of_its_element": {"Ca 3d": 0.27, "Ni 3d": 0.62, "Ge 4s": 0.022, "Ge 4p": 0.36}}, "structure": {"cell": {"a": 4.194, "b": 17.524, "c": 6.811}, "sites": [["Ca", "4c", 0, 0.0579, 0.25], ["Ca", "4c", 0, 0.8411, 0.25], ["Ni", "8f", 0, 0.3041, 0.5582], ["Ge", "4c", 0, 0.2273, 0.25], ["Ge", "8f", 0, 0.4348, 0.0677]], "relaxed_in": "r²SCAN", "starting_structure": "a calculated one from the Alexandria database"}, "ground_state": {"method": "r²SCAN", "program": "our DFT code", "energy_above_hull_meV_per_atom": 100, "magnetic_order": "none"}, "notes_on_the_results": {"notes": ["Within 1.5 eV of the Fermi level the density of states, per eV and atom and averaged over about 0.1 eV, is highest (1.99) at −1.25 eV. It stays above half of that from −2.12 to −0.68 eV, which reaches beyond those 1.5 eV. Within 1.5 eV of the Fermi level it is lowest (0.17) at the upper end of that range."]}, "run_times": {"this_property": ["Our DFT code, r²SCAN single point with density of states, 2 runs (14 atoms, 405 k-points, 2,560-point k-mesh for the density of states): 1.8 to 2.3 min each on 16 vCPUs (Intel Xeon).", "Of these, the runs added for the analysis of the shells (methods run: r²SCAN) used 29 vCPU-minutes.", "Of these, the runs added for the analysis of the Fermi level (methods run: r²SCAN) used 37 vCPU-minutes.", "A calculation may also rest on runs that weren't added for it."]}}